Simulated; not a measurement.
{"formula": "HfZrCTe", "space_group": "P6_3mc", "property": "optical response and colour of a metal", "method": {"name": "r²SCAN", "program": "dft", "known_error": "In our tests on 21 metals, its reflectance near 633 nm missed the measured one by 4 percentage points in the median, but by 19 to 28 in copper, TiN and AuAl₂, and in an earlier test by 38 in VN."}, "notes": ["The spectrum is that of independent particles, without local fields or spin–orbit coupling. The free electrons' damping isn't calculated, but taken as 0.1 eV. The transitions between bands are smeared by 0.1 eV, and their lifetimes, which would smooth peaks and dips, are left out.", "A reflectance is a flat surface's at normal incidence, and the colour is that of its mirror reflection in daylight. They and ε are means over polarisations. The film is free-standing and has that mean ε, and the sunlight is AM1.5G. The sphere is far smaller than the wavelength, and a value for a range is a mean over photon energy.", "The lowest plasmon is taken as the first energy at which ε₁ rises through zero with an ε₂ under 2, or under 5 if that zero is sharp. The strongest peak of energy loss can lie far higher. Over 8 eV ε₁ often grazes zero, so the plasmon can be many eV wide, and another zero could have counted. Its energy hasn't been tested against measurement."], "structure": {"cell": {"a": 3.541, "c": 13.19}, "sites": [["Hf", "2b", "1/3", "2/3", 0], ["Zr", "2b", "1/3", "2/3", 0.324], ["C", "2a", 0, 0, 0.4159], ["Te", "2b", "1/3", "2/3", 0.6605]], "relaxed_in": "r²SCAN", "starting_structure": "a calculated one from the Open Quantum Materials Database"}, "values": {"unscreened_plasma_energy_of_free_electrons_eV": 3.38, "least_unscreened_plasma_energy_over_polarisations_eV": 2.98, "polarisation_of_plasmon_and_onset": "across c", "lowest_plasmon_eV": 19.03, "interband_onset_eV": null, "reflectance_percent": {"450 nm": 35, "550 nm": 42, "633 nm": 49, "650 nm": 51}, "permittivity_at_633_nm": {"ε1": 0.04, "ε2": 13}, "interband_ε2": {"0.5 eV": 43, "0.75 eV": 35, "1 eV": 28, "1.25 eV": 25, "1.5 eV": 21, "2 eV": 13, "3 eV": 9.3, "5 eV": 13}, "colour_CIELAB": {"L*": 71, "a*": 4, "b*": 10, "C*": 11}, "sunlight_absorbed_by_an_opaque_piece_percent": 50, "daylight_through_a_10_nm_film_percent": 39, "width_of_hyperbolic_range_eV": 0.0, "absorption_of_a_small_sphere_in_water_um2_per_um3": {"400 to 700 nm": 18, "700 to 1350 nm": 5.9}, "mean_interband_ε2_from_800_to_2500_nm": 30}, "ground_state": {"method": "r²SCAN", "program": "dft", "energy_above_hull_meV_per_atom": 64, "magnetic_order": "none"}, "notes_on_the_results": {"notes": ["The free electrons' plasma energy is 3.38 eV (3.6 across c and 3.0 along c). The plasmon is given for light polarised across c, where the crystal conducts best. That polarisation's ε₁ first rises through zero at 2.36 eV, but with an ε₂ of 8.7 that is too damped to count as a plasmon. The lowest zero that is sharp, or has little loss, is the plasmon at 19.03 eV.", "Up to 8 eV, the mean ε₂ of the transitions between bands has local peaks of 44 at 0.5 eV and 13 at 4.6 eV. For light polarised across c, the ε₂ of the transitions between bands is already over 1 at 0.3 eV, the lowest energy that is looked at, so no onset is given. A clear window, in which it stays under 1 just above the plasmon, is looked for only where the plasmon lies under 5 eV.", "At 633 nm, by axis, ε is −3.3 + 13i across c and 6.6 + 15i along c. Depending on the polarisation, it reflects 52% across c and 44% along c, a contrast of 8 points.", "Between 0.5 and 5 eV, a small sphere of it in water absorbs with its most prominent peak at 2.40 eV, where its cross-section for each volume is 21 μm² per μm³ and ε is 0.29 + 8.5i for the polarisation that absorbs most. By 5 eV that cross-section has risen further, to 37. The sphere's plasmon needs ε₁ near −3.5 and a small ε₂.", "From 0.59 eV to 2.36 eV, ε₁ is negative for one polarisation and positive for another, and that is the widest of several such stretches. But to count as hyperbolic it has to be larger in size than ε₂ in both, and no such range is 0.05 eV wide. Within that stretch it comes nearest at 1.84 eV, where ε is −4.9 + 15i across c and 7.5 + 16i along c."]}, "run_times": {"this_property": ["r²SCAN single point with independent-particle optics (8 atoms, 576 k-points, 122 bands, k·p interpolation between the k-points): 77 s on 4 vCPUs (AMD EPYC)."]}}